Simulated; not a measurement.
{"formula": "CaInP", "space_group": "P3m1", "property": "refractive index and optical absorption", "method": {"name": "r²SCAN+rVV10 by independent particles, moved to HSE06's gap, without excitons, local fields, phonons or spin–orbit coupling", "program": "dft", "known_error": "In our tests on 54 crystals with direct gaps over 1.2 eV, it missed the refractive index measured below the gap by 3% on average, while Abbe numbers were about a quarter too high, and absorption near the edge was often only half the measured."}, "caution": "Some of these results are doubtful; see the notes after them.", "structure": {"cell": {"a": 4.037, "c": 5.443}, "sites": [["Ca", "1a", 0, 0, 0], ["In", "1b", "1/3", "2/3", 0.4602], ["P", "1c", "2/3", "1/3", 0.7043]], "relaxed_in": "r²SCAN+rVV10", "starting_structure": "a calculated one from the Alexandria database"}, "values": {"refractive_index_at_long_wavelengths": 3.29, "electronic_permittivity": 10.8, "refractive_index_at_589_nm": 4.37, "refractive_index_at_589_nm_by_polarisation": {"across c": 4.31, "along c": 4.49}, "birefringence_at_long_wavelengths": 0.015, "birefringence_at_589_nm": 0.176, "abbe_number": null, "onset_of_direct_absorption_at_1_per_μm_eV": 1.85, "onset_above_band_gap_eV": 1.02, "onset_of_direct_absorption_at_10_per_μm_eV": 2.19, "direct_absorption_at_589_nm_per_μm": 7.1, "efficiency_of_an_ideal_solar_cell_0.5_μm_thick_by_direct_absorption_percent": 10.0}, "ground_state": {"method": "r²SCAN+rVV10", "program": "dft", "energy_above_hull_meV_per_atom": 109, "magnetic_order": "none"}, "notes_on_the_results": {"notes": ["Every transition is moved up by 0.08 eV, which makes the least direct gap 1.57 eV, as in HSE06. The band gap in HSE06 is 0.83 eV, and without phonons nothing is absorbed between the two.", "The transition across r²SCAN+rVV10's least direct gap, at A, is allowed: its Kane energy 2|p|²/m is 3.23 eV, as a mean over polarisations (0.00 across c and 9.7 along c).", "Some polarisation reaches 1 per μm at 1.61 eV, and at 2.00 eV all of them do, a spread of 0.38 eV. By axis, it is first reached at 2.00 eV across c and 1.61 eV along c.", "Up to 9 eV, the mean ε₂, smoothed by 0.1 eV, has peaks of 20 at 2.8 eV, 20 at 4.0 eV and 2.1 at 8.5 eV.", "Light of 589 nm lies above the direct gap, so the index there is the real part of a complex one, which we haven't tested and which can change fast with the wavelength. The mean index rises by 0.8255 from 656 to 486 nm, for an Abbe number of 4.1, which doesn't count, since the crystal absorbs at or near those wavelengths.", "Sunlight (AM1.5G) offers 52.9 mA/cm² above the band gap of 0.83 eV, of which a film 500 nm thick on a mirror, with no reflection at its front, absorbs 20.9 by direct transitions. With only the radiative loss of a perfect absorber with that gap, a film's efficiency would be 10.0%. With so indirect a gap a real film also absorbs with a phonon's help, as silicon does, and could be far more efficient.", "The onsets share the error of HSE06's gap. In our tests on 27 semiconductors to which it gave under 1 eV, HSE06 missed the measured gap by 0.2 eV on average.", "The remaining notes are on the crystal's structure and ground state.", "At its size, the gap in r²SCAN+rVV10 is typically 20 to 40% too narrow, by our tests, and can be under half the real one."]}, "run_times": {"this_property": ["HSE06 single point with band energies (3 atoms, 240 k-points, bands at 3 k-points): 19 s on 16 vCPUs (Intel Xeon).", "r²SCAN+rVV10 single point with independent-particle optics (3 atoms, 525 k-points, 34 bands, k·p interpolation between the k-points): 16 s on 4 vCPUs (Intel Xeon).", "r²SCAN+rVV10 single point with independent-particle optics (3 atoms, 525 k-points, 1 k-point for the optics, 11 empty bands): 13 s on 4 vCPUs (Intel Xeon).", "Together these used 7.0 vCPU-minutes."]}}